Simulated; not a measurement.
{"formula": "Mn3O4", "space_group": "I4_1/amd", "property": "how the gap and the moments change with volume and pressure", "method": {"name": "a calculation under pressure, starting from the crystal as relaxed in optB88-vdW", "program": "VASP 6.6.1", "run_in": "optB88-vdW", "as_run": ["VASP calculated the response to pressure, in optB88-vdW."], "in_general": "The crystal is held at 2% less and more volume, or 1% if its gap is narrow, with its shape and atoms relaxed, in the ground state's own method and magnetic order. The gap is that method's own, and not a hybrid's. No slope counts where the two sides differ widely, as when another band edge or spin state takes over. Our DFT code or VASP gives each cell's forces, stress, moments and levels. Our DFT code relaxes the atoms, and our own scripts do so for VASP, whose stress they correct for its cutoff. They also choose the cells and take differences."}, "values": {"gap's_slope_with_the_logarithm_of_the_volume_in_eV": 3.03, "gap's_slope_with_pressure_in_meV_per_GPa": -24.1, "least_direct_gap's_slope_with_the_logarithm_of_the_volume_in_eV": 3.09, "growth_of_the_moments_for_1%_more_volume_in_%": 0.32, "bulk_modulus_under_hydrostatic_pressure_in_GPa": 126}, "structure": {"origin_choice": 2, "cell": {"a": 5.752, "c": 9.41}, "sites": [["Mn", "4a", 0, 0.75, 0.125], ["Mn", "8d", 0, 0, 0.5], ["O", "16h", 0, 0.0253, 0.2557]], "relaxed_in": "optB88-vdW", "starting_structure": "a measured one from the Crystallography Open Database"}, "notes_on_the_results": {"notes": ["VASP calculated the response to pressure, in optB88-vdW.", "Under pressure: with 2% less and more volume (steps of 0.02 in ln V), and the shape and atoms relaxed, in the same magnetic order, the pressure changes by +2.66 and −2.38 GPa, which is a bulk modulus of 126 GPa. Each 1% of volume changes a by 0.20% and c by 0.59%.", "The optB88-vdW gap changes by −61 meV when squeezed and by +60 meV when stretched, so dE/d ln V is 3.03 eV and dE/dP is −24.1 meV per GPa.", "The least direct gap changes by −63 meV when squeezed and by +61 meV when stretched, so its dE/d ln V is 3.09 eV and its dE/dP is −24.6 meV per GPa.", "The integral of the spin density's size, which is 1.71 μB per atom, changes by −0.67% when squeezed and by +0.60% when stretched, so d ln m/d ln V is 0.32."]}, "run_times": {"this_calculation": ["The learned potential PET-OMat, finite-difference Hessian to precondition DFT's relaxation, 8 runs (14 atoms): 9 to 14 s each on 4 vCPUs (Intel Xeon), summing to 82 s.", "VASP, optB88-vdW relaxation in a fixed cell, 8 runs (14 atoms, 245 k-points, spin-polarised): from 6.1 min (2 steps) to 14 min (4 steps) on 16 vCPUs, summing to 75 min.", "VASP, optB88-vdW single point with band energies, 3 runs (14 atoms, 245 k-points, bands at 78 k-points, spin-polarised): 8.3 to 9.9 min each on 16 vCPUs, summing to 27 min.", "Together these used 27 vCPU-hours."]}}